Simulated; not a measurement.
{"formula": "SrAl2Si2O8", "space_group": "C2/c", "property": "Seebeck coefficient against doping and temperature", "of": {"carriers": "electrons"}, "method": {"name": "Boltzmann equation at a constant relaxation time, on HSE06's bands with spin–orbit coupling, as our own script fitted them to its levels and r²SCAN's", "program": "The DFT code and BoltzTraP2 26.3.1", "known_error": "In our only tests with gaps over 1 eV in r²SCAN, on three oxides and TiCoSb, whose gaps reach 2.2 eV, it fell short of all 14 measured coefficients, typically by a third. Our checks add no k-points between the lines that a note describes, so a value can occasionally be off by several times what they show, above all where many bands cross near an edge, as in a supercell."}, "notes": ["Each mass is that of one parabolic band with as many electrons and the same conductivity or Seebeck coefficient.", "The values without an axis are for grains of all orientations side by side. In so low a symmetry the axes are the conductivity's principal ones, which are found anew at each doping and temperature.", "While one sign of carrier conducts, the coefficient depends on how the relaxation time changes with energy, and not on its length. The second set of values has scattering in proportion to the density of states, which in doped crystals missed measurements by more, nearly always falling short, and sometimes had the wrong sign.", "The highest power factor is sought among the dopings of 10¹⁷ to 10²¹ per cm³ that give the coefficient the carriers' own sign, and leave the Fermi level within 0.5 eV of the gap.", "Doping only moves the Fermi level in the static crystal's bands, which is crude at 10²¹ per cm³. Phonon drag and polarons are left out, and whether the crystal can be so doped or so heated isn't calculated.", "The remaining notes are on the crystal's structure and ground state.", "A real form can lie above another if it is made at high pressure or temperature. DFT can also misrank two forms, as r²SCAN puts rutile above anatase, and hcp Co above bcc.", "The gap in r²SCAN is typically 20 to 30% too narrow, by our tests."], "caution": "Some of these results are doubtful; see the notes after them.", "structure": {"cell": {"a": 13.088, "b": 13, "c": 8.405, "beta": 99.95}, "sites": [["Sr", "8f", 0.1847, 0.2473, 0.202], ["Al", "8f", 0.0799, 0.3704, 0.5231], ["Al", "8f", 0.1332, 0.0728, 0.8863], ["Si", "8f", 0.0786, 0.1371, 0.5126], ["Si", "8f", 0.1416, 0.4237, 0.8992], ["O", "8f", 0.0461, 0.1319, 0.9948], ["O", "8f", 0.0545, 0.3742, 0.9923], ["O", "8f", 0.1078, 0.25, 0.4473], ["O", "8f", 0.1196, 0.0593, 0.3876], ["O", "8f", 0.1318, 0.4532, 0.3952], ["O", "8f", 0.1386, 0.1242, 0.6969], ["O", "8f", 0.1437, 0.3754, 0.7224], ["O", "8f", 0.2498, 0.3785, 0.0042]], "relaxed_in": "r²SCAN", "starting_structure": "a calculated one from the Materials Project"}, "values": {"net_doping_per_cm3": [1e+18, 1e+19, 1e+20, 1e+21], "seebeck_coefficient_microvolt_per_K": {"300 K": [-395, -205, -64, null], "600 K": [-485, -290, -118, null], "900 K": [-538, -342, -159, null]}, "seebeck_coefficient_with_scattering_by_density_of_states_microvolt_per_K": {"300 K": [-351, -165, -42, null], "600 K": [-439, -245, -83, null], "900 K": [-490, -295, -118, null]}, "seebeck_coefficient_by_axis_microvolt_per_K": {"best conducting": {"300 K": [-395, -205, -64, null], "600 K": [-485, -290, -118, null], "900 K": [-538, -342, -159, null]}, "second": {"300 K": [-395, -205, -64, null], "600 K": [-485, -290, -118, null], "900 K": [-538, -342, -159, null]}, "third": {"300 K": [-395, -205, -64, null], "600 K": [-485, -290, -117, null], "900 K": [-538, -341, -158, null]}}, "conductivity_over_relaxation_time_1e18_per_ohm_m_s": {"300 K": [0.06, 0.6, 5.8, null], "600 K": [0.059, 0.58, 5.7, null], "900 K": [0.057, 0.57, 5.6, null]}, "conductivity_over_relaxation_time_by_axis_1e18_per_ohm_m_s": {"best conducting": {"300 K": [0.062, 0.62, 6.0, null], "600 K": [0.061, 0.6, 5.9, null], "900 K": [0.059, 0.59, 5.8, null]}, "second": {"300 K": [0.059, 0.59, 5.7, null], "600 K": [0.058, 0.57, 5.6, null], "900 K": [0.056, 0.56, 5.5, null]}, "third": {"300 K": [0.059, 0.58, 5.7, null], "600 K": [0.058, 0.57, 5.6, null], "900 K": [0.056, 0.56, 5.5, null]}}, "fermi_level_above_the_conduction_band_bottom_eV": {"300 K": [-0.05, 0.02, 0.16, null], "600 K": [-0.16, -0.04, 0.15, null], "900 K": [-0.29, -0.11, 0.13, null]}, "conductivity_mass_in_electron_masses": {"300 K": [0.47, 0.47, 0.49, null], "600 K": [0.48, 0.48, 0.49, null], "900 K": [0.49, 0.49, 0.5, null]}, "seebeck_mass_in_electron_masses": {"300 K": [0.47, 0.47, 0.47, null], "600 K": [0.47, 0.47, 0.47, null], "900 K": [0.47, 0.47, 0.48, null]}, "highest_power_factor_over_relaxation_time_1e10_W_per_m_K2_s": {"300 K": 2.9, "600 K": 7.9, "900 K": 14}, "doping_at_that_power_factor_per_cm3": {"300 K": 3e+19, "600 K": 8e+19, "900 K": 1e+20}, "seebeck_coefficient_at_that_power_factor_microvolt_per_K": {"300 K": -128, "600 K": -132, "900 K": -135}, "gap_of_these_bands_eV": 6.54}, "ground_state": {"method": "r²SCAN", "program": "dft", "energy_above_hull_meV_per_atom": 9, "magnetic_order": "none"}, "notes_on_the_results": {"notes": ["The bands are r²SCAN's, corrected by a fit to HSE06's own levels at 34 k-points. Near the edges the fit misses a point that is left out of it by about 1 meV, on average.", "The bands have a gap of 6.54 eV, against a gap of 5.42 eV in r²SCAN with spin–orbit coupling.", "Within 0.3 eV of their bottom, the conduction bands have minima at Γ (one valley).", "The sums count the calculated bands' states within 1.2 eV of the band edges, with BoltzTraP2's limit on the Fermi function's argument (fd._FD_XMAX) set to 60. For the second set, our script finds the mean squared velocity at each energy in bins of 0.005 meV, on up to eight randomly shifted k-meshes.", "BoltzTraP2 interpolated the bands from 1,310 k-points that symmetry leaves distinct, and misses further points near the edges by about 1 meV. The crystal's lattice planes lie up to 9.2 Å apart, so each k-point near a band edge was put on a line of 16 across the zone, at right angles to those planes. As a check, the sums were repeated with lines of half as many, with other random shifts. That changes the given tables of Seebeck coefficients and conductivities by 1% or less, with a coefficient's size taken as at least 86 μV/K and at most 500.", "A null Seebeck coefficient at one doping is where the Fermi level would lie over 0.5 eV beyond the gap, which wasn't calculated.", "The remaining notes are on the crystal's structure and ground state.", "The crystal lies 9 meV per atom above another structure of this formula, one from OQMD in space group P2_1/c."]}, "run_times": {"this_property": ["r²SCAN+SOC single point with band energies, 5 runs (52 atoms, 18 k-points): from 28 s (bands at 4 k-points) to 1.8 min (bands at 42 k-points) on 16 vCPUs (AMD EPYC), summing to 6.4 min.", "Gaussian-process model of a hybrid's correction to the bands, 3 runs: 1 to 2 s each on 4 vCPUs (Intel Xeon), summing to 5 s.", "HSE06+SOC single point with band energies, 5 runs (52 atoms, 9 k-points, bands at 6 k-points, light settings): 7.5 to 9.2 min each on 8 vCPUs (AMD EPYC), summing to 42 min.", "r²SCAN+SOC single point with band energies, 21 runs (52 atoms, 18 k-points): from 2.3 min (bands at 57 k-points) to 9.3 min (bands at 58 k-points) on 16 vCPUs (Intel Xeon), summing to 99 min.", "BoltzTraP2, band interpolation and Boltzmann transport, 2 runs (52 atoms, 28 bands): 68 s (638 irreducible k-points) and 80 s (1,310 irreducible k-points) on 4 vCPUs (AMD EPYC).", "BoltzTraP2, band interpolation and search for valleys (52 atoms, 28 bands, 105 irreducible k-points): 8 s on 4 vCPUs (AMD EPYC).", "Together these used 34 vCPU-hours."]}}